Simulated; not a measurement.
{"formula": "SrFeP", "space_group": "P4/nmm", "property": "Bader charges", "method": {"name": "r²SCAN+rVV10, with Bader's analysis of the density", "program": "our DFT code", "known_error": "In our tests on over 100 crystals, our DFT code's and VASP's mean charges of an element differed by 0.01 e in the median, and by about 0.3 e at most, in perchlorates, where our DFT code's match a calculation with all the electrons."}, "notes": ["A Bader charge is not an oxidation state: in a salt it's usually smaller, and in an alloy it also counts how the atoms share the space.", "Our own script averages the atoms' charges, and gives any maximum of the density on a bond between two like atoms of a non-metal or metalloid to those atoms.", "Electrons between the atoms, as in an electride, count as an atom's unless the density has a maximum there.", "The remaining notes are on the crystal's structure and ground state.", "r²SCAN puts the magnetic metals Cr, Fe and Co too low in energy beside many of their compounds, so one that has been made can seem unstable, most of all where that element is among its competing phases.", "In square sheets of Fe in tetrahedra, r²SCAN gives moments that are too large, and often a gap. Real crystals with such sheets are mostly metals, with smaller moments or, as in FeSe and LiFeAs, no magnetic order.", "r²SCAN+rVV10 can give a metal moments that are too large, or that the real one lacks, and can choose the wrong order."], "caution": "The crystal's structure or ground state is in some doubt; see the notes after the results.", "values": {"mean_charges_e": {"Sr": 1.06, "Fe": 0.42, "P": -1.44}, "mean_basin_volumes_Å3": {"Sr": 28.6, "Fe": 11.8, "P": 26.5}, "electrons_outside_the_atoms_per_formula_unit": 0.03}, "structure": {"origin_choice": 2, "cell": {"a": 3.847, "c": 9.162}, "sites": [["Sr", "2c", 0.25, 0.25, 0.2996], ["Fe", "2a", 0.75, 0.25, 0], ["P", "2c", 0.25, 0.25, 0.8617]], "relaxed_in": "r²SCAN+rVV10", "starting_structure": "a calculated one from the Alexandria database"}, "ground_state": {"method": "r²SCAN+rVV10", "program": "our DFT code", "energy_above_hull_meV_per_atom": 136, "magnetic_order": "antiferromagnetic"}, "notes_on_the_results": {"notes": ["The density has maxima away from the nuclei, whose 0.03 electrons per formula unit belong to no atom.", "The remaining notes are on the crystal's structure and ground state.", "In its magnetic order, a distortion strains the crystal by up to 1.2%, which is averaged out in the structure that is given."]}, "run_times": {"this_property": ["Our DFT code, r²SCAN+rVV10 single point with Bader charges (12 atoms, 336 k-points, spin-polarised): 73 s on 16 vCPUs (AMD EPYC)."]}}